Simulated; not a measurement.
{"formula": "TlSrCeCl6", "space_group": "P-31c", "property": "magnetic ground state among collinear orders", "method": {"name": "r²SCAN+U (U = 1 eV on Ce)", "program": "dft", "known_error": "On oxides and halides of Ce and uranium we have tested it on only two measured magnets, which are too few to give its error."}, "notes": ["The moments are spins alone, and a site's is that within a sphere whose radius is about 0.4 of its atom's shortest bond.", "The values with spin–orbit coupling rest on a further run, with no atom moved and the spins started along c. All the others leave it out. A small change in Ce's spin doesn't show that the coupling matters little.", "The electrons with a U may settle in several states, and this is the lowest that a search found in this cell. The moment on Ce is the spin alone, without the orbital moment, which opposes the spin and is usually larger.", "In our tests on UO₂, CeO₂ and CeF₃, the gap in r²SCAN+U was about 1 to 3 eV too narrow (against the measured gaps in Chen and Kaltsoyannis, J. Phys. Chem. C 126, 11426, 2022; Lukens et al., Chemical Science, 2023; and Itoh et al., Journal of Luminescence, 2009)."], "caution": "Some of these results are doubtful; see the notes after them.", "structure": {"cell": {"a": 7.503, "c": 13.004}, "sites": [["Tl", "2b", 0, 0, 0], ["Sr", "2c", "1/3", "2/3", 0.25], ["Ce", "2d", "2/3", "1/3", 0.25], ["Cl", "12i", 0.0125, 0.3714, 0.6325]], "relaxed_in": "r²SCAN+U (U = 1 eV on Ce)", "starting_structure": "a calculated one from the Alexandria database"}, "values": {"magnetic_order": "ferromagnetic", "kind_of_order_is_decided_in_this_method": false, "net_moment_μB_per_formula_unit": 1.0, "magnetisation_T": 0.037, "site_moments_μB": {"Ce": 0.99}, "with_spin_orbit": {"sizes_of_spin_moments_μB": {"Ce": 0.98}, "net_spin_moment_μB_per_formula_unit": 0.99}, "without_it_on_the_same_k_points": {"sizes_of_spin_moments_μB": {"Ce": 0.99}, "net_spin_moment_μB_per_formula_unit": 1.0}}, "ground_state": {"method": "r²SCAN+U", "program": "dft", "energy_above_hull_meV_per_atom": 60}, "notes_on_the_results": {"notes": ["The magnetic order is undecided, since the lowest states are too close to rank with confidence. One of them has opposed spins and no net moment, and the values are for another. The spins lie 7.5 Å or more apart and hardly couple, so they would be paramagnetic at all but the lowest temperatures.", "This is the lowest state found from seven collinear starts. With the full k-points, and relaxed only where that promised a gain, the best other state, in which the share of Ce–Ce pairs that are opposed is none at 7.50 Å and all at 7.81 Å, lies within 0.1 meV per Ce of it."]}}